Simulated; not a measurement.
{"formula": "Cu3NbSe4", "space_group": "P-43m", "property": "relaxed structure and ground state", "method": {"name": "PBE", "program": "dft", "in_general": "The crystal is relaxed with density functional theory in a plane-wave PAW code, using PBE, a GGA functional, with spin. DFT starts from a learned potential's guess (PET-MAD or PET-OMat) where that lies near the starting structure, and from the starting structure too where the guess goes far. A few collinear magnetic orders are tried wherever a moment survives, and the relaxation keeps the starting symmetry unless such an order lowers it. All this is at 0 K, for perfectly ordered crystals, without zero-point energy, spin–orbit coupling, a Hubbard U or long-range dispersion forces."}, "values": {"volume_Å3_per_atom": 23.43, "density_g_per_cm3": 5.31, "formation_energy_eV_per_atom": -0.526, "band_gap_eV": 1.37, "least_direct_gap_eV": 1.81, "magnetic_order": "none"}, "structure": {"cell": {"a": 5.723}, "sites": [["Cu", "3c", 0, 0.5, 0.5], ["Nb", "1b", 0.5, 0.5, 0.5], ["Se", "4e", 0.2518, 0.2518, 0.2518]], "relaxed_in": "PBE", "starting_structure": "a calculated one from the Materials Project", "before_relaxation": {"space_group": "P-43m", "cell": {"a": 5.665}, "sites": [["Cu", "3c", 0, 0.5, 0.5], ["Nb", "1b", 0.5, 0.5, 0.5], ["Se", "4e", 0.2499, 0.2499, 0.2499]]}}, "notes_on_the_results": {"notes": ["Relaxed Cu₃NbSe₄: space group P-43m, 8 atoms in the primitive cell, 23.43 Å³ per atom, 5.31 g/cm³", "Neighbours: Cu has 4 Se at 2.47 Å and 2 Nb at 2.86 Å [CuSe₄ tetrahedron]. Nb has 4 Se at 2.46 Å and 6 Cu at 2.86 Å [NbSe₄ tetrahedron]. Se has 1 Nb at 2.46 Å and 3 Cu at 2.47 Å.", "Formation energy: −0.526 eV per atom, from fcc Cu (space group Fm-3m), bcc Nb (space group Im-3m) and trigonal Se (space group P3_121).", "Magnetism: no moments survive from a start with parallel spins.", "Band gap (PBE): 1.37 eV, indirect, from R to X. The least direct gap is 1.81 eV, at X."]}, "run_times": {"this_calculation": ["PBE single point, 2 runs (8 atoms): 6 s (54 k-points, spin-polarised) and 8 s (256 k-points) on 4 vCPUs (AMD EPYC).", "PBE relaxation (8 atoms, 54 k-points, 5 steps): 8 s on 4 vCPUs (AMD EPYC).", "PBE single point with band energies, 3 runs (8 atoms, 54 k-points): from 9 s (bands at 28 k-points) to 11 s (bands at 46 k-points) on 4 vCPUs (AMD EPYC), summing to 31 s.", "Together these used 3.5 vCPU-minutes."]}}